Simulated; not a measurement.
{"formula": "Ca2MgAg4Ga3", "space_group": "P-4m2", "property": "orbital make-up of the electronic states", "method": {"name": "r²SCAN, with Löwdin's projections of the states", "program": "our DFT code", "known_error": "In our tests on 61 crystals, our DFT code and VASP agreed within 0.05 eV on a centre and 1 point on a share nine times in ten, but another choice of orbitals often changes a share by 10 to 60% of itself, and typically moves a centre by 0.1 eV, or by 0.3 for an early metal's d and 0.7 for a metal's p."}, "notes": ["Our DFT code projects the states on free atoms' orbitals, made orthogonal by Löwdin's method, and our own script averages over energy, so counts and shares are approximate.", "A shell's centre is the mean energy of the middle 80% of its filled states, over all its element's atoms, and its marks are the means around their 10% and 90% points. Its count includes its share of the bonds, so a formally empty shell has one too.", "Energies are from the Fermi level, and states are counted down to −12 eV, or −17 for Ga 4s and Ga 4p. A shell may have gaps between its marks, so its centre is a mean and needn't be a level. Weight in a distant band can pull a mark far out, and the centre too.", "Densities of states are of both spins, and are converged to about 5%, except beside narrow peaks and in dips. Those at the Fermi level are averaged over about 0.1 eV, so beside a steep edge they take in its tail.", "The rest of the states lies in shells that aren't named, such as most elements' outer s, or in no orbital, as between the atoms. Most metals' empty p shells aren't projected on, so their neighbours' counts and shares take in part of that weight.", "The empty d shell of Ca is projected on for the shares, and not for the counts.", "The d shell of Ca is wide enough to take in part of the neighbours' states, so its weight at the Fermi level can be too high."], "values": {"filled_shells": {"Ag 4d": {"electrons_per_atom": 9.8, "centre_eV": -5.34, "lower_mark_eV": -6.1, "upper_mark_eV": -4.5}, "Ga 4s": {"electrons_per_atom": 1.5, "centre_eV": -6.34, "lower_mark_eV": -8.2, "upper_mark_eV": -1.8}, "Ga 4p": {"electrons_per_atom": 2.9, "centre_eV": -2.35, "lower_mark_eV": -5.7, "upper_mark_eV": -0.3}}, "states_at_the_fermi_level_per_eV_per_atom": 0.49, "mean_states_per_eV_per_atom_in_ranges_from_the_fermi_level": {"−1.5 to 0 eV": 0.41, "−0.3 to 0 eV": 0.46, "0 to 0.3 eV": 0.5, "0 to 1.5 eV": 0.41}, "shares_at_the_fermi_level_percent": {"Ga 4p": 50, "Ca 3d": 21, "Ag 4d": 6, "Ga 4s": 3, "the rest": 20}, "states_at_the_fermi_level_per_eV_per_atom_of_its_element": {"Ca 3d": 0.51, "Ag 4d": 0.07, "Ga 4s": 0.056, "Ga 4p": 0.81}}, "structure": {"cell": {"a": 4.279, "c": 11.49}, "sites": [["Ca", "2g", 0, 0.5, 0.2633], ["Mg", "1a", 0, 0, 0], ["Ag", "1c", 0.5, 0.5, 0.5], ["Ag", "1d", 0, 0, 0.5], ["Ag", "2g", 0, 0.5, 0.8548], ["Ga", "1b", 0.5, 0.5, 0], ["Ga", "2g", 0, 0.5, 0.6334]], "relaxed_in": "r²SCAN", "starting_structure": "a calculated one from the Alexandria database"}, "ground_state": {"method": "r²SCAN", "program": "our DFT code", "energy_above_hull_meV_per_atom": 88, "magnetic_order": "none"}, "notes_on_the_results": {"notes": ["Within 1.5 eV of the Fermi level the density of states, per eV and atom and averaged over about 0.1 eV, is highest (0.52) at +0.30 eV. It stays above half of that from −1.98 to +1.48 eV, which reaches beyond those 1.5 eV. Within 1.5 eV of the Fermi level it is lowest (0.26) at the upper end of that range."]}, "run_times": {"this_property": ["Our DFT code, r²SCAN single point with density of states, 2 runs (10 atoms, 192 k-points, 1,350-point k-mesh for the density of states): 28 to 31 s each on 16 vCPUs (AMD EPYC).", "Of these, the runs added for the analysis of the shells (methods run: r²SCAN) used 8.3 vCPU-minutes.", "Of these, the runs added for the analysis of the Fermi level (methods run: r²SCAN) used 7.5 vCPU-minutes.", "A calculation may also rest on runs that weren't added for it."]}}